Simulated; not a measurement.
{"formula": "MgAu14Zn", "space_group": "P4/mmm", "property": "orbital make-up of the electronic states", "method": {"name": "r²SCAN, with Löwdin's projections of the states", "program": "our DFT code", "known_error": "In our tests on 61 crystals, our DFT code and VASP agreed within 0.05 eV on a centre and 1 point on a share nine times in ten, but another choice of orbitals often changes a share by 10 to 60% of itself, and typically moves a centre by 0.1 eV, or by 0.3 for an early metal's d and 0.7 for a metal's p."}, "notes": ["Our DFT code projects the states on free atoms' orbitals, made orthogonal by Löwdin's method, and our own script averages over energy, so counts and shares are approximate.", "A shell's centre is the mean energy of the middle 80% of its filled states, over all its element's atoms, and its marks are the means around their 10% and 90% points. Its count includes its share of the bonds, so a formally empty shell has one too.", "In our tests against measurement (in arXiv:1505.05245 and arXiv:2007.11150), r²SCAN put the d states of Zn and Cd 1.6 to 3.2 eV too high.", "Energies are from the Fermi level, and states are counted down to −12 eV, or −17 for Zn 3d. A shell may have gaps between its marks, so its centre is a mean and needn't be a level. Weight in a distant band can pull a mark far out, and the centre too.", "Densities of states are of both spins, and are converged to about 5%, except beside narrow peaks and in dips. Those at the Fermi level are averaged over about 0.1 eV, so beside a steep edge they take in its tail.", "These states are calculated without spin–orbit coupling, which would split Au 5d."], "caution": "Some of these results are doubtful; see the notes after them.", "values": {"filled_shells": {"Au 5d": {"electrons_per_atom": 9.8, "centre_eV": -4.52, "lower_mark_eV": -6.5, "upper_mark_eV": -2.5}, "Zn 3d": {"electrons_per_atom": 10.0, "centre_eV": -7.81, "lower_mark_eV": -8.0, "upper_mark_eV": -6.8}}, "states_at_the_fermi_level_per_eV_per_atom": 0.29, "mean_states_per_eV_per_atom_in_ranges_from_the_fermi_level": {"−1.5 to 0 eV": 0.26, "−0.3 to 0 eV": 0.29, "0 to 0.3 eV": 0.3, "0 to 1.5 eV": 0.27}, "shares_at_the_fermi_level_percent": {"Au 5d": 27, "the rest": 73}, "states_at_the_fermi_level_per_eV_per_atom_of_its_element": {"Au 5d": 0.09, "Zn 3d": 0.004}}, "structure": {"cell": {"a": 5.788, "c": 8.236}, "sites": [["Mg", "1a", 0, 0, 0], ["Au", "1b", 0, 0, 0.5], ["Au", "1d", 0.5, 0.5, 0.5], ["Au", "2e", 0, 0.5, 0.5], ["Au", "2f", 0, 0.5, 0], ["Au", "8r", 0.2508, 0.2508, 0.2434], ["Zn", "1c", 0.5, 0.5, 0]], "relaxed_in": "r²SCAN", "starting_structure": "a calculated one from the Alexandria database"}, "ground_state": {"method": "r²SCAN", "program": "our DFT code", "energy_above_hull_meV_per_atom": 11, "magnetic_order": "none"}, "notes_on_the_results": {"notes": ["Within 1.5 eV of the Fermi level the density of states, per eV and atom and averaged over about 0.1 eV, is highest (0.33) at −1.25 eV. Within 1.5 eV of the Fermi level it is lowest (0.18) at −0.80 eV.", "The rest of the states lies in shells that aren't named, such as most elements' outer s, or in no orbital, as between the atoms. At the Fermi level it is so large that the named shells are a poor description. Most metals' empty p shells aren't projected on, so their neighbours' counts and shares take in part of that weight."]}, "run_times": {"this_property": ["Our DFT code, r²SCAN single point with density of states (16 atoms, 180 k-points, 1,152-point k-mesh for the density of states): 48 s on 16 vCPUs (Intel Xeon)."]}}